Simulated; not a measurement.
{"formula": "Li6HfZr2N6", "space_group": "P-31m", "property": "electric field gradients and quadrupole couplings", "method": {"name": "r²SCAN", "program": "dft", "known_error": "In our tests on 74 crystals, 83 quadrupole couplings of various elements lay typically 10% from the measured ones, and within 25% four times in five, though small ones can be far off."}, "notes": ["The gradients are for atoms at rest. Vzz is the tensor's principal value of largest size. A coupling is the size of eQVzz/h, for the isotope's tabulated quadrupole moment Q (Stone, IAEA, INDC(NDS)-0833, 2021).", "Spin–orbit coupling is left out, which can move the gradients at and beside Hf. In our tests it moved some heavy elements' by next to nothing, and Bi's in Bi₂Se₃ by over half.", "The remaining notes are on the crystal's structure and ground state.", "The gap in r²SCAN is typically 20 to 30% too narrow, by our tests."], "values": {"sites": {"Li": {"Vzz_1e21_V_per_m2": 0.015, "asymmetry": 0.42, "isotope": "7Li", "quadrupole_coupling_size_MHz": 0.014, "highest_NQR_line_MHz": 0.007}, "Hf": {"Vzz_1e21_V_per_m2": 5.14, "asymmetry": 0.0, "isotope": "177Hf", "quadrupole_coupling_size_MHz": 419, "highest_NQR_line_MHz": 89.8}, "Zr": {"Vzz_1e21_V_per_m2": 2.61, "asymmetry": 0.0, "isotope": "91Zr", "quadrupole_coupling_size_MHz": 11.1, "highest_NQR_line_MHz": 3.34}, "N": {"Vzz_1e21_V_per_m2": 0.4, "asymmetry": 0.45, "Vzz_axis": "towards a neighbouring Li", "isotope": "14N", "quadrupole_coupling_size_MHz": 0.2, "highest_NQR_line_MHz": 0.173}}}, "structure": {"cell": {"a": 5.659, "c": 5.426}, "sites": [["Li", "6k", 0.3331, 0, 0.384], ["Hf", "1a", 0, 0, 0], ["Zr", "2c", "1/3", "2/3", 0], ["N", "6k", 0.3312, 0, 0.7774]], "relaxed_in": "r²SCAN", "starting_structure": "a calculated one, made by putting other elements into a structure from the Materials Project or the Crystallography Open Database and relaxing it with the learned potential PET-OMat"}, "ground_state": {"method": "r²SCAN", "program": "dft", "energy_above_hull_meV_per_atom": 1, "magnetic_order": "none"}, "notes_on_the_results": {"notes": ["By Löwdin's projections, N's p orbital along the axis of Vzz holds 1.51 electrons, and the two across it 1.51 each on average. These counts move charge from anions to cations, so they compare only between sites with like neighbours, and to about 0.03 electron. In our tests an imbalance of under 0.2 electron followed the gradient poorly."]}, "run_times": {"this_property": ["r²SCAN single point with electric field gradients (15 atoms, 7×7×7 k-mesh): 15 s on 4 vCPUs (Intel Xeon).", "r²SCAN single point (15 atoms, 7×7×7 k-mesh): 20 s on 4 vCPUs (Intel Xeon).", "Together these used 2.3 vCPU-minutes."]}}